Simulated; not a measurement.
{"formula": "ScHfAu2Ga2", "space_group": "P-6m2", "property": "Mössbauer parameters", "of": {"nucleus": "197Au"}, "method": {"name": "r²SCAN", "program": "dft", "known_error": "Those of linear gold(I) were 11 to 38% too small, and those of square-planar gold(III) up to 1.9 mm/s off, most of all where the measured one is near zero."}, "notes": ["Spin–orbit coupling is left out, which can move the gradients at and beside Hf and Au. In our tests it moved some heavy elements' by next to nothing, and Bi's in Bi₂Se₃ by over half.", "The line was fitted to shifts from −1.47 to +2.45 mm/s, so one outside that range may be further off."], "structure": {"cell": {"a": 4.354, "c": 6.675}, "sites": [["Sc", "1a", 0, 0, 0], ["Hf", "1b", 0, 0, 0.5], ["Au", "2h", "1/3", "2/3", 0.2842], ["Ga", "2i", "2/3", "1/3", 0.2095]], "relaxed_in": "r²SCAN", "starting_structure": "a calculated one from the Open Quantum Materials Database"}, "values": {"sites": {"Au": {"isomer_shift_mm_per_s": null, "quadrupole_splitting_mm_per_s": 2.05, "Vzz_1e21_V_per_m2": 19.4, "asymmetry": 0, "Vzz_axis": "along c"}}}, "ground_state": {"method": "r²SCAN", "program": "dft", "energy_above_hull_meV_per_atom": null, "magnetic_order": "none"}, "notes_on_the_results": {"notes": ["The parameters are for atoms at rest. Velocities are for the γ ray of 77.3 keV. The splitting has the sign of eQVzz, for the ground level's tabulated quadrupole moment Q of +547 mb (Stone, IAEA, INDC(NDS)-0833, 2021).", "At Au the isomer shift comes out as +4.22 mm/s.", "By Löwdin's projections in the DFT code, Au's d orbitals hold 9.50 electrons, and dxy + dx²−y² − (dxz + dyz)/2 − dz² is −0.09, with z along the axis of Vzz. These counts move charge from anions to cations, so they compare only between sites with like neighbours, and to about 0.03 electron. A positive imbalance makes Vzz more positive, but uneven p orbitals, which aren't counted, often outweigh it.", "The isomer shift is against a source in Pt, from the density at the nucleus by a straight line that is fitted to the measured shifts of 12 sites. It misses those by nearly a fifth of their range, so the shift isn't given as a value.", "The remaining notes are on the crystal's structure and ground state.", "We don't give the energy above the hull, which is in doubt."]}, "run_times": {"this_property": ["r²SCAN single point with electric field gradients (6 atoms, 4,332 k-points): 54 s on 4 vCPUs (Intel Xeon).", "r²SCAN single point with electric field gradients on a coarser k-mesh as a check (6 atoms, 2,250 k-points): 57 s on 4 vCPUs (Intel Xeon).", "r²SCAN single point (6 atoms, 1,152 k-points): 61 s on 4 vCPUs (Intel Xeon).", "Together these used 11 vCPU-minutes."]}}